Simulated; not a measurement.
{"formula": "AgHg2GaS4", "space_group": "I-42m", "property": "lattice thermal conductivity", "of": {"temperature_K": 600}, "method": {"name": "the phonons' Boltzmann equation with three-phonon, four-phonon and isotope scattering, and wave-like tunnelling between branches, on forces from r²SCAN", "program": "The DFT code, phono3py 4.13 and FourPhonon 1.3, with our own scripts for the force constants", "known_error": "In our tests near 300 K, some in PBEsol, crystals that were too anharmonic for this method or had imaginary modes came out at 0.3 to 4 times the measured value."}, "notes": ["The crystal is taken as perfectly ordered, and any mixing of its elements on one kind of site, as in a solid solution, would usually lower the conductivity, and greatly if their masses differ widely.", "Wavevectors q are in the reciprocal axes of the conventional cell.", "The values leave out spin–orbit coupling.", "The remaining notes are on the crystal's structure and ground state.", "r²SCAN puts Cu's and Ag's filled d levels too high, so such a compound's gap is typically 0.6 to 1.1 eV too narrow, and can close."], "caution": "Some of these results are doubtful; see the notes after them.", "values": {"conductivity_W_per_m_K": null}, "structure": {"cell": {"a": 5.841, "c": 11.124}, "sites": [["Ag", "2a", 0, 0, 0], ["Hg", "4d", 0, 0.5, 0.25], ["Ga", "2b", 0, 0, 0.5], ["S", "8i", 0.2304, 0.2304, 0.3856]], "relaxed_in": "r²SCAN", "starting_structure": "a calculated one, made by putting other elements into a structure from the Materials Project or the Crystallography Open Database and relaxing it with the learned potential PET-OMat"}, "ground_state": {"method": "r²SCAN", "program": "dft", "energy_above_hull_meV_per_atom": 18, "magnetic_order": "none"}, "notes_on_the_results": {"notes": ["The conductivity isn't settled, since in displacements as large as thermal motion's at 600 K the cubic forces are 35.4% of the harmonic ones, and we trust force constants of the lattice at rest only up to 30%. The fitted force constants give no imaginary phonon.", "Its phonons' widths are on average 21.8% of their frequencies, counting none as over 100%, where we trust this perturbation theory only up to 8%. Without four-phonon scattering, whose calculated rates are unsure once they are so high, the mean width would be 9.6%. The solution itself came to 0.29 W/(m K), as a mean over directions. That and the figures below may be far off, and count as no values. In our tests, crystals that were too anharmonic mostly came out at 0.4 to 0.9 times their measured conductivities, but CuI at 4 times. The force constants were fitted to the forces in 140 randomly displaced supercells, with Born charges found by perturbation theory with r²SCAN.", "By direction, the solution came to 0.32 W/(m K) in the plane of a and b, and 0.25 along c.", "The heat capacity is 1.71 MJ/(m³ K). In displacements as large as classical thermal motion's, the cubic forces are 35% of the harmonic ones. The strongest bonds set that figure, which says little of a loosely held atom. Over all the modes, most of which carry little heat, the phonons' widths are on average 21.8% of their frequencies, and would be 9.6% without four-phonon scattering. Four-phonon collisions make 56% of the scattering of those that carry the heat.", "Half of the heat is carried by phonons below 30 cm⁻¹, and nine tenths below 223, in a spectrum that reaches 350 and whose widest gap runs from 144 to 197. Half is carried by free paths of over 1.2 nm, in modes that hold 1.1% of the heat capacity. Half is carried by phonons that are faster than 1.1 km/s, and half by those that live longer than 0.85 ps. These medians follow whichever modes still carry the heat, so more scattering can raise them.", "By frequency, in steps of 50 cm⁻¹ from zero, the shares of the heat are 62, 18, 7, 0, 5 and 3%, with 4% above 300. By branch, counted from the lowest at each wavevector, the first 6 carry 18, 26, 5, 2, 2 and 9%, and the other 18 together 38%.", "These are the 8 modes with the largest shares of the heat on this mesh of 1,210 wavevectors, each with its number of equivalent wavevectors, its frequency, speed and lifetime, and their joint share: branch 2 at q = (1/11, 0, 0), ×4, 9 cm⁻¹, 1.8 km/s, 17 ps, 6.9%; branch 1 at q = (1/11, 0, 0), ×4, 8 cm⁻¹, 1.4 km/s, 16 ps, 4.0%; branch 2 at q = (1/11, 1/11, 1/5), ×8, 12 cm⁻¹, 1.1 km/s, 10 ps, 2.9%; branch 2 at q = (1/11, 0, 1/5), ×8, 16 cm⁻¹, 1.5 km/s, 5.0 ps, 2.9%; branch 2 at q = (1/11, 1/11, 0), ×4, 16 cm⁻¹, 1.9 km/s, 6.4 ps, 2.7%; branch 1 at q = (1/11, 0, 1/5), ×8, 9 cm⁻¹, 1.1 km/s, 9.8 ps, 2.7%; branch 2 at q = (2/11, 1/11, 1/5), ×16, 18 cm⁻¹, 1.5 km/s, 3.1 ps, 2.5%; branch 6 at q = (1/11, 1/11, 1/5), ×8, 37 cm⁻¹, 2.7 km/s, 1.4 ps, 2.2%. The modes nearest Γ also stand for the longer waves that the mesh misses, so their shares, and those of the lowest frequencies, depend on the mesh. The four-phonon rates are sampled at random, so the lifetime and share of a mode that is scattered mostly that way can be far off.", "It would be 72% higher without four-phonon scattering, the same with one isotope of each element, and the same by relaxation times, which treat every collision as resisting the flow. Tunnelling between modes gives 68% of it, or 0.20 W/(m K), which is left out of the shares of the heat above. Our own correction for the longest sound waves, which phono3py's mesh samples poorly, gives 4% of the conductivity. In grains of 100 nm, whose walls scatter every phonon, it is 0.29 W/(m K), or 100% as much. Of the heat in those grains, tunnelling aside, half is carried below 35 cm⁻¹ and nine tenths below 229, and the lowest three branches carry 46%. With the bulk crystal's tunnelling, the conductivity within such a grain is 0.31 W/(m K) along a, 0.31 along b and 0.24 along c. Tunnelling isn't calculated again for the mean values without four-phonon scattering, with one isotope of each element and in grains, but is held at 0.20 W/(m K).", "By the fitted force constants, the lowest optical mode at Γ is 24 cm⁻¹, moving the atoms mostly perpendicular to c, with 46% of its kinetic energy on Ag, 39% on Hg and 11% on S; and the lowest mode of the waves that double the cell, at the zone-boundary point q = (0, 0, 1), is 17 cm⁻¹, moving the atoms mostly along c, with 94% of its kinetic energy on Hg. Under 40 cm⁻¹ the fit can be off by tens of cm⁻¹, and can hide a weak instability.", "At 600 K its phonons are strongly damped. Heat then also shifts their frequencies, which is left out, and can change the value by a third or more.", "A separate calculation of its harmonic spectrum, by frozen waves, found no imaginary mode at its own wavevectors."]}, "run_times": {"this_property": ["Drawing of randomly displaced supercells: 1 s on 4 vCPUs (AMD EPYC).", "r²SCAN single point, 76 runs: from 8 s to 33 s (both of those: 40 atoms, 9 k-points) on 16 vCPUs, summing to 16 min.", "r²SCAN single point, 68 runs: from 12 s (24 atoms, 9 k-points) to 30 s (40 atoms, 6 k-points) on 4 vCPUs (AMD EPYC), summing to 24 min.", "r²SCAN DFPT permittivity and Born charges with their ground state (8 atoms, 200 k-points, further k-points of its own for the field's response): 34 s on 16 vCPUs (AMD EPYC).", "phono3py and FourPhonon, phonon Boltzmann transport with three-phonon scattering and randomly sampled four-phonon processes, after a fit of force constants to given forces (8 atoms, 1,210 three-phonon q-points): 2.5 min on 16 vCPUs (AMD EPYC).", "Together these used 6.7 vCPU-hours."]}}